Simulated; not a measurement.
{"material": "C2/m CuAl(11-2) on I4/m Ti₄O₅(100)", "family": "joints between two conductors", "design": {"substrate": "Ti4O5", "film": "CuAl", "fit": 1}, "method": "One abrupt interface between two stoichiometric slabs in vacuum, at 0 K, with the film strained to the substrate. Indices are on the axes of each space group's standard setting. Each crystal was relaxed beforehand in r²SCAN+rVV10 in VASP. The learned potential PET-MAD ranked its faces and endings, and with D3 chose the arrangement, and but for magnetic metals and some other magnets set the film's thinning and inner displacements and each slab's far face, which DFT holds as they are. r²SCAN+rVV10 in our DFT code (PAW, 480 eV, dipole correction) relaxed up to 6 Å on each side of the interface, and the same atoms of each slab alone, for up to three pairs of endings. The values are those of the pair with the highest work of separation less the cost of its two cuts, which is the potential's less what the bare slabs gain in DFT.", "check_against_measurements": {"summary": "The works were compared with published values for 30 pairs. The 6 pairs of solid elements, whose values rest on estimated surface energies, were 0.27 J/m² off (root mean square), but the 24 of a metal on a carbide, nitride or boride, mostly measured as liquid drops and then raised by 28% (the median by which the solid metals' calculated surface energies exceed their liquids' measured surface tensions), were 1.3 J/m² too high on average, and their differences hardly beat predicting none (1.15 against 1.26 J/m²). The work functions of 41 faces, nearly all of elements, were 0.31 eV off, and 0.11 eV too low on average. Works between other compounds, and the distance, are unchecked. About a fifth of the library was added after this comparison: most of its magnets, ordered alloys and semimetals, every crystal of over 24 atoms, and those with Pr, Nd or a noble gas.", "properties": {"work of separation": {"bar": "missed, with an error in a change of 1.18 J/m², against a bar of 0.45 and 1.44 for predicting no change", "least_change_taken_as_resolved": "1.45 J/m²"}, "contact potential": {"bar": "missed, with an error in a change of 0.41 eV, against a bar of 0.30 and 0.82 for predicting no change", "least_change_taken_as_resolved": "0.45 eV"}}}, "warnings": ["Nothing tests how far the two crystals would react in time, or whether this interface could be grown. Other faces, endings or oxygen contents can give very different values."], "substrate": {"formula": "Ti4O5", "space_group": "I4/m", "lattice_lengths_A": [6.59, 6.59, 4.143], "face": "(100)", "cells_in_the_ending": 1, "outer_planes_before_relaxing": "TiO, TiO at 0.7 Å, TiO at 1.4 Å, TiO at 2.0 Å", "on_the_relaxed_bare_face": "each element's outermost atom lies at a depth of 0.0 Å for O and 0.4 Å for Ti", "bare_work_function_eV": 2.82}, "film": {"formula": "CuAl", "space_group": "C2/m", "lattice_lengths_A": [11.932, 4.062, 6.834], "face": "(11-2)", "cells_in_the_ending": 1, "outer_planes_before_relaxing": "CuAl, CuAl₂ at 0.6 Å, CuAl at 0.9 Å, CuAl at 1.4 Å", "on_the_relaxed_bare_face": "each element's outermost atom lies at a depth of 0.0 Å for Cu and 0.2 Å for Al", "note": "The lattice lengths are the unstrained crystal's, and the bare levels the strained film's.", "bare_work_function_eV": 4.42}, "fit": "1 cell of CuAl(11-2) on 2 of Ti₄O₅(100), with [1-10] along [010], in 54.6 Å² and 122 atoms; the film is strained by +4.6% and −2.9% in the plane and −0.4% along its normal", "values": {"work_of_separation_J_per_m2": 2.39, "shortest_distance_across_A": 2.13, "contact_potential_eV": 1.6}, "standard_errors": {"work_of_separation_J_per_m2": 0.02, "contact_potential_eV": 0.01, "shortest_distance_across_A": 0.13}, "definitions": {"work_of_separation_J_per_m2": "The energy to part the interface into two relaxed slabs, with the film still strained.", "shortest_distance_across_A": "The shortest distance between an atom of the substrate and one of the film.", "contact_potential_eV": "The film's work function less the substrate's, on the bare faces that join.", "standard_errors": "Rough allowances for tied endings, a field in a slab, charge in r²SCAN's bands or a semimetal's gap on the k-mesh. They aren't statistical, and leave out the method's own error."}, "search": ["the learned potential PET-MAD, with D3's dispersion, relaxed 126 placings of 9 pairs of endings, and has a work of separation of 2.58 J/m² for this one", "Ti₄O₅ ends, before relaxing and in one cell of its face, in TiO, TiO at 0.7 Å, TiO at 1.4 Å, TiO at 2.0 Å", "CuAl ends, before relaxing and in one cell of its face, in CuAl, CuAl₂ at 0.6 Å, CuAl at 0.9 Å, CuAl at 1.4 Å"], "other_endings": ["in the same DFT with CuAl ending in Cu, CuAl at 0.6 Å, CuAl₂ at 1.1 Å, CuAl at 1.5 Å, which ranks 0.04 J/m² behind: contact potential +1.58 eV and work of separation 2.35 J/m², with a bare work function of 4.40 eV for CuAl and Al–O nearest across (its joined cell's furthest atom, of Cu, moved 2.53 Å; less sure, for a rearranged joined cell and a rearranged bare slab)", "in the same DFT with CuAl ending in Cu, Cu at 0.6 Å, CuAl at 1.1 Å, CuAl₂ at 1.7 Å, which ranks 0.33 J/m² behind: contact potential +1.42 eV and work of separation 2.22 J/m², with a bare work function of 4.24 eV for CuAl and Cu–O nearest across (its joined cell's furthest atom, of Cu, moved 1.10 Å)", "another pair of endings ties with the first, in this ranking or in the potential's alone, so its values could have come first"], "bonding": "shortest distance across 2.13 Å (Al–O, the film's atom first); contacts within 1.17 times their covalent radii and 0.7 Å of both atoms' shortest: Al–O 1.8 per nm² at 2.13 Å, Cu–Ti 16.5 per nm² at 2.61–3.20 Å, Al–Ti 16.5 per nm² at 2.69–3.13 Å", "structure": {"cell_A": [[0.0, 6.59, 0.0], [-8.287, 0.0, 0.0], [0.0, 0.0, 38.4]], "symbols": "O O Ti O Ti Ti O Ti O O O Ti O Ti Ti O Ti O O O Ti O Ti Ti O Ti O O O Ti O Ti Ti O Ti O O O Ti O Ti Ti O Ti O O O Ti O Ti Ti O Ti O O O Ti O Ti Ti O Ti O O O Ti O Ti Ti O Ti O Cu Cu Al Al Cu Al Cu Al Al Cu Cu Cu Al Al Cu Al Cu Al Al Cu Cu Cu Al Al Cu Al Cu Al Al Cu Cu Cu Al Al Cu Al Cu Al Al Cu Cu Cu Al Al Cu Al Cu Al Al Cu", "substrate_atoms": 72, "positions_from_the_learned_potential_A": [[-4.15, 6.39, 6.65], [-2.08, 4.44, 7.09], [-0.01, 4.64, 7.25], [-4.15, 2.63, 7.59], [-2.07, 2.63, 7.94], [-0.0, 0.73, 8.2], [-2.08, 0.63, 8.48], [-2.08, 5.14, 9.1], [-4.15, 5.32, 9.09], [-2.07, 3.25, 9.74], [-4.14, 1.23, 10.31], [-2.07, 1.39, 10.48], [-2.07, 6.01, 11.06], [-4.14, 5.87, 11.15], [-2.07, 4.01, 11.58], [-4.14, 3.89, 11.77], [-4.14, 1.87, 12.31], [-2.07, 2.04, 12.43], [-4.14, 0.0, 13.03], [-2.07, 4.55, 13.63], [-0.02, 4.74, 13.72], [-4.06, 2.72, 14.28], [-1.96, 2.56, 14.45], [-0.06, 0.75, 14.94], [-2.12, 0.56, 14.89], [-1.93, 5.24, 15.54], [-4.06, 5.39, 15.7], [-1.98, 3.38, 16.27], [-4.02, 1.28, 16.99], [-1.94, 1.44, 16.8], [-1.94, 6.03, 17.46], [-4.05, 5.9, 17.8], [-2.04, 4.07, 18.2], [-4.03, 3.91, 18.14], [-3.91, 2.01, 18.95], [-1.92, 2.13, 18.68], [-0.01, 6.39, 6.65], [-6.22, 4.44, 7.09], [-4.15, 4.64, 7.25], [-0.0, 2.63, 7.59], [-6.22, 2.63, 7.94], [-4.15, 0.73, 8.2], [-6.22, 0.63, 8.48], [-6.22, 5.14, 9.1], [-0.0, 5.32, 9.09], [-6.22, 3.25, 9.74], [-0.0, 1.23, 10.31], [-6.22, 1.39, 10.48], [-6.21, 6.01, 11.06], [-8.28, 5.87, 11.15], [-6.22, 4.01, 11.58], [-8.29, 3.89, 11.77], [-8.29, 1.87, 12.31], [-6.21, 2.04, 12.43], [-8.29, 0.0, 13.03], [-6.21, 4.55, 13.63], [-4.17, 4.74, 13.73], [-8.2, 2.71, 14.28], [-6.1, 2.59, 14.48], [-4.2, 0.76, 14.94], [-6.25, 0.59, 14.98], [-6.12, 5.21, 15.58], [-8.19, 5.41, 15.68], [-6.12, 3.37, 16.34], [-8.17, 1.28, 17.05], [-6.08, 1.45, 16.91], [-6.15, 6.03, 17.52], [-8.21, 5.98, 18.03], [-6.03, 4.09, 18.27], [-8.18, 4.03, 18.04], [-8.2, 2.32, 18.92], [-6.1, 2.14, 18.84], [-1.49, 1.74, 31.75], [-2.88, 3.73, 31.37], [-5.23, 3.15, 31.06], [-0.46, 3.87, 31.27], [-6.66, 5.15, 30.93], [-4.25, 5.68, 31.01], [-1.86, 6.01, 30.71], [-7.99, 0.64, 30.66], [-3.23, 1.6, 30.15], [-5.64, 0.82, 30.12], [-7.14, 2.87, 29.61], [-0.1, 5.05, 29.03], [-2.54, 4.32, 28.95], [-5.94, 5.01, 28.62], [-3.9, 6.5, 28.48], [-1.44, 0.37, 28.39], [-7.3, 0.76, 28.15], [-5.25, 2.23, 28.08], [-0.36, 3.01, 27.66], [-2.8, 2.2, 27.64], [-4.18, 4.3, 27.08], [-5.54, 6.4, 26.53], [-8.0, 5.62, 26.52], [-3.1, 6.38, 26.13], [-1.06, 1.26, 26.01], [-6.89, 1.69, 25.85], [-4.42, 2.11, 25.69], [-2.39, 3.58, 25.56], [-5.78, 4.36, 25.16], [-8.23, 3.57, 25.16], [-1.31, 5.65, 24.62], [-2.69, 1.17, 24.04], [-5.11, 0.37, 24.05], [-0.25, 1.1, 23.62], [-6.49, 2.64, 23.52], [-4.06, 3.02, 23.33], [-1.6, 3.42, 23.2], [-7.85, 4.95, 23.03], [-2.92, 5.66, 22.68], [-5.36, 4.93, 22.66], [-6.62, 0.46, 22.15], [-8.15, 2.48, 21.6], [-2.39, 1.72, 21.5], [-5.79, 2.47, 20.9], [-3.72, 3.91, 20.97], [-1.22, 4.3, 20.84], [-6.98, 4.74, 20.7], [-4.99, 6.26, 20.43], [-0.17, 0.18, 20.59], [-2.6, 6.2, 20.23]], "relaxed_positions_A": [[-4.15, 6.39, 6.65], [-2.08, 4.44, 7.09], [-0.01, 4.64, 7.25], [-4.15, 2.63, 7.59], [-2.07, 2.63, 7.94], [-0.0, 0.73, 8.2], [-2.08, 0.63, 8.48], [-2.08, 5.14, 9.1], [-4.15, 5.32, 9.09], [-2.07, 3.25, 9.74], [-4.14, 1.23, 10.31], [-2.07, 1.39, 10.48], [-2.07, 6.01, 11.06], [-4.14, 5.87, 11.15], [-2.07, 4.01, 11.58], [-4.14, 3.89, 11.77], [-4.14, 1.87, 12.31], [-2.07, 2.04, 12.43], [-4.14, 0.0, 13.03], [-2.07, 4.55, 13.63], [0.01, 4.75, 13.64], [-4.14, 2.72, 14.24], [-2.06, 2.56, 14.48], [-0.02, 0.77, 14.98], [-2.08, 0.53, 14.9], [-2.07, 5.18, 15.56], [-4.16, 5.4, 15.69], [-2.09, 3.4, 16.32], [-4.14, 1.21, 17.04], [-2.06, 1.47, 16.78], [-2.02, 5.98, 17.43], [-4.15, 5.88, 17.89], [-2.14, 4.08, 18.37], [-4.17, 3.88, 18.15], [-4.05, 1.98, 19.04], [-2.06, 2.11, 18.69], [-0.01, 6.39, 6.65], [-6.22, 4.44, 7.09], [-4.15, 4.64, 7.25], [-0.0, 2.63, 7.59], [-6.22, 2.63, 7.94], [-4.15, 0.73, 8.2], [-6.22, 0.63, 8.48], [-6.22, 5.14, 9.1], [-0.0, 5.32, 9.09], [-6.22, 3.25, 9.74], [-0.0, 1.23, 10.31], [-6.22, 1.39, 10.48], [-6.21, 6.01, 11.06], [-8.28, 5.87, 11.15], [-6.22, 4.01, 11.58], [-8.29, 3.89, 11.77], [-8.29, 1.87, 12.31], [-6.21, 2.04, 12.43], [-8.29, 0.0, 13.03], [-6.21, 4.55, 13.63], [-4.14, 4.74, 13.67], [-8.28, 2.73, 14.24], [-6.22, 2.59, 14.51], [-4.15, 0.76, 14.98], [-6.23, 0.56, 14.99], [-6.24, 5.17, 15.59], [-8.29, 5.41, 15.62], [-6.22, 3.39, 16.37], [-8.29, 1.22, 17.08], [-6.22, 1.49, 16.88], [-6.29, 6.0, 17.49], [-8.3, 5.99, 18.11], [-6.15, 4.12, 18.38], [-8.3, 4.03, 18.04], [-8.37, 2.38, 19.08], [-6.27, 2.15, 18.87], [-1.55, 1.73, 31.89], [-2.94, 3.72, 31.52], [-5.3, 3.15, 31.2], [-0.53, 3.87, 31.42], [-6.72, 5.15, 31.08], [-4.31, 5.68, 31.16], [-1.92, 6.01, 30.86], [-8.05, 0.63, 30.8], [-3.3, 1.6, 30.3], [-5.71, 0.82, 30.26], [-7.2, 2.86, 29.76], [-0.16, 5.05, 29.17], [-2.6, 4.31, 29.1], [-6.0, 5.01, 28.77], [-3.97, 6.5, 28.63], [-1.5, 0.36, 28.54], [-7.37, 0.75, 28.3], [-5.31, 2.23, 28.23], [-0.43, 3.01, 27.81], [-2.86, 2.2, 27.79], [-4.24, 4.29, 27.22], [-5.61, 6.4, 26.68], [-8.06, 5.61, 26.67], [-3.16, 6.38, 26.28], [-1.12, 1.26, 26.15], [-6.95, 1.68, 25.99], [-4.49, 2.11, 25.84], [-2.45, 3.58, 25.71], [-5.86, 4.35, 25.28], [-8.3, 3.56, 25.29], [-1.4, 5.64, 24.73], [-2.78, 1.13, 24.14], [-5.2, 0.36, 24.17], [-0.31, 1.09, 23.77], [-6.59, 2.62, 23.6], [-4.14, 3.01, 23.43], [-1.67, 3.37, 23.34], [-7.95, 4.92, 23.12], [-3.02, 5.63, 22.77], [-5.48, 4.91, 22.77], [-6.75, 0.42, 22.25], [-8.27, 2.42, 21.69], [-2.53, 1.69, 21.55], [-5.92, 2.41, 20.96], [-3.86, 3.89, 21.03], [-1.35, 4.25, 20.93], [-7.11, 4.69, 20.78], [-5.15, 6.22, 20.47], [-0.32, 0.14, 20.67], [-2.74, 6.14, 20.28]], "largest_force_eV_per_A": 0.067}, "run_times": ["structure search with the learned potential PET-MAD and D3 (122 atoms): 456 s on 16 vCPUs (AMD EPYC).", "r²SCAN+rVV10 relaxation of a slab in our DFT code, 8 runs (50 to 122 atoms): 50 to 1,177 s each on 16 vCPUs (AMD EPYC, Intel Xeon).", "r²SCAN+rVV10 single point of a slab in our DFT code, 7 runs (50 to 122 atoms): 76 to 686 s each on 16 vCPUs (AMD EPYC, Intel Xeon)."]}